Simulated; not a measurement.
{"formula": "LaRhCu2", "space_group": "Pmmn", "property": "relaxed structure and formation energy", "method": {"name": "r²SCAN", "program": "dft", "known_error": "On alloys and other crystals with few anions or none in our tests, it missed measured formation enthalpies by 0.05 eV per atom and volumes by 1.5% on average. Its competing phases and elements may have used any of our builds. Put on one zero, their energies agreed within 0.13 meV per atom in nine of ten, but about one magnetic run in fifty ended in another state."}, "notes": ["DFT took every step of the relaxation. No distortion of lower symmetry was looked for, except any that an order of spins or orbitals brings, so the crystal may be unstable against one.", "The hull is built from a list of measured and predicted phases of these elements, in the same method. Most of those were relaxed by a learned potential and then loosely by DFT, which in a few left the potential's cell as it was.", "In our tests the cohesive energies of 22 transition metals missed by 0.4 eV per atom on average, and a compound carries its elements' errors in proportion.", "The states at the Fermi level are averaged over about 0.1 eV.", "The formation energy is relative to double hcp La, fcc Rh and fcc Cu.", "Our list of phases has no other structure of this formula, so none was compared."], "caution": "Some of these results are doubtful; see the notes after them.", "values": {"formation_energy_eV_per_atom": -0.336, "energy_above_hull_meV_per_atom": 99, "cohesive_energy_eV_per_atom": 4.63, "band_gap_eV": 0.0, "states_at_fermi_level_per_eV_per_atom": 0.43, "unenhanced_sommerfeld_coefficient_mJ_per_K2_per_mol_of_atoms": 1.02, "density_g_per_cm3": 8.6, "volume_Å3_per_atom": 17.81, "magnetic_order": "none", "dimensions_of_bonding": 3, "is_polar": false, "nearest_neighbours_Å": {"Cu–Cu": 2.45, "Rh–Cu": 2.58, "La–Rh": 2.8}, "neighbours": {"La": "4 Rh (2 at 2.80 and 2 at 3.13 Å), 8 Cu (4 at 3.13, 2 at 3.21 and 2 at 3.33 Å) and 4 La at 3.74 Å", "Rh": "6 Cu (2 at 2.58 and 4 at 2.66 Å) and 4 La (2 at 2.80 and 2 at 3.13 Å)", "Cu": "4 Cu (1 at 2.45, 2 at 2.55 and 1 at 2.90 Å), 3 Rh (1 at 2.58 and 2 at 2.66 Å) and 4 La (2 at 3.13, 1 at 3.21 and 1 at 3.33 Å)"}, "lowest_mixture_of_other_formulas": [{"formula": "LaRhCu4", "space_group": "Cmmm", "share_of_atoms": 0.75, "formation_energy_eV_per_atom": -0.31, "structure_is_by_analogy": true}, {"formula": "LaRh", "space_group": "P6_3/mmc", "share_of_atoms": 0.25, "formation_energy_eV_per_atom": -0.812, "structure_is_from": "Alexandria"}], "energy_above_that_mixture_meV_per_atom": 99}, "structure": {"origin_choice": 2, "cell": {"a": 4.391, "b": 5.353, "c": 6.062}, "sites": [["La", "2a", 0.25, 0.25, 0.1159], ["Rh", "2b", 0.25, 0.75, 0.2532], ["Cu", "4e", 0.25, 0.0208, 0.6054]], "relaxed_in": "r²SCAN", "before_relaxation": {"source": "a calculated one from the Alexandria database", "space_group": "Pmmn", "origin_choice": 2, "cell": {"a": 4.439, "b": 5.451, "c": 6.007}, "sites": [["La", "2a", 0.25, 0.25, 0.1162], ["Rh", "2b", 0.25, 0.75, 0.2473], ["Cu", "4e", 0.25, 0.0201, 0.6087]]}}, "notes_on_the_results": {"notes": ["Started from a learned potential's guess instead, DFT relaxes the crystal into another form, which isn't clearly lower.", "No lower state came from starting with parallel or opposed spins."]}, "run_times": {"relaxation_and_ground_state": ["The learned potential PET-MAD, first guess at the structure, which DFT may not use (8 atoms): 17 s on 4 vCPUs (AMD EPYC).", "r²SCAN single point, 17 runs (8 atoms): from 10 s (210 k-points, light settings) to 27 s (240 k-points, spin-polarised, light settings) on 4 vCPUs (AMD EPYC), summing to 4.8 min.", "r²SCAN single point, 8 runs (16 atoms, spin-polarised, light settings): from 10 s (120 k-points) to 27 s (5×5×5 k-mesh) on 16 vCPUs (AMD EPYC), summing to 2.3 min.", "r²SCAN relaxation, 3 runs (8 atoms): from 10 s (280 k-points, 5 steps) to 12 s (630 k-points, 5 steps) on 16 vCPUs (AMD EPYC), summing to 34 s.", "r²SCAN relaxation (8 atoms, 120 k-points, 5 steps): 14 s on 4 vCPUs (AMD EPYC).", "r²SCAN single point with band energies (8 atoms, 336 k-points, bands at 270 k-points): 9 s on 16 vCPUs (AMD EPYC).", "Together these used 69 vCPU-minutes."]}}